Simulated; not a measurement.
{"formula": "NpAuGa", "space_group": "P6_3/mmc", "property": "relaxed structure and formation energy", "method": {"name": "r²SCAN", "program": "dft", "known_error": "On compounds of Pa to Cm in our tests, with or without rVV10, it missed over 50 measured formation enthalpies by 0.07 to 0.08 eV per atom and 147 volumes by 2.2% on average."}, "notes": ["A learned potential took the relaxation's first steps, and DFT finished it. No distortion of lower symmetry was looked for, except any that an order of spins or orbitals brings, so the crystal may be unstable against one.", "The values with spin–orbit coupling rest on a further run, with no atom moved and the spins started along c. All the others leave it out. With Pa to Cm we haven't tested the coupling's effect on the formation energy against measurement, and it can differ much between functionals and between programs.", "The hull is built from a list of measured and predicted phases of these elements, in the same method. Most of those were relaxed by a learned potential and then loosely by DFT, which in a few left the potential's cell as it was.", "In our tests the cohesive energies of 22 transition metals missed by 0.4 eV per atom on average, and a compound carries its elements' errors in proportion.", "In our tests the cohesive energies of Th to Cm missed by up to 1 eV per atom.", "The states at the Fermi level are averaged over about 0.1 eV.", "The formation energy is relative to α-Np, fcc Au and α-Ga.", "Our list of phases has no other structure of this formula, so none was compared.", "A partly filled 5f shell has several states in r²SCAN, and a calculation can end in one that is up to 0.1 eV per atom above the lowest, with another gap and another ranking of the magnetic orders. In our tests, r²SCAN's volumes for metals with moments on uranium, plutonium or americium ran from 6% too small to 15% too large.", "The moments on neptunium are the spins alone, without the orbital moment, which opposes the spin and is usually as large or larger. The real moments on neptunium, and their order, may be quite different, and in many such metals they vanish.", "Neptunium has no stable isotope, so this crystal is radioactive.", "DFT can miss strong correlation in the 5f bands of neptunium, so the real states at the Fermi level may be quite different.", "r²SCAN can give a metal moments that are too large, or that the real one lacks, and can choose the wrong order."], "caution": "Some of these results are doubtful; see the notes after them.", "values": {"formation_energy_eV_per_atom": -0.608, "energy_above_hull_meV_per_atom": 25, "cohesive_energy_eV_per_atom": 4.15, "band_gap_eV": 0.0, "states_at_fermi_level_per_eV_per_atom": 0.72, "unenhanced_sommerfeld_coefficient_mJ_per_K2_per_mol_of_atoms": 1.71, "density_g_per_cm3": 12.79, "volume_Å3_per_atom": 21.81, "magnetic_order": "antiferromagnetic", "kind_of_order_is_decided_in_this_method": true, "net_moment_μB_per_formula_unit": 0.0, "formation_energy_with_spin_orbit_eV_per_atom": -0.59, "band_gap_with_spin_orbit_eV": 0.0, "states_at_fermi_level_with_spin_orbit_per_eV_per_atom": 0.73, "dimensions_of_bonding": 3, "is_polar": false, "nearest_neighbours_Å": {"Au–Ga": 2.63, "Np–Au": 3.2}, "neighbours": {"Np": "6 Au at 3.20 Å, 6 Ga at 3.20 Å and 2 Np at 3.65 Å", "Au": "3 Ga at 2.63 Å and 6 Np at 3.20 Å", "Ga": "3 Au at 2.63 Å and 6 Np at 3.20 Å"}, "lowest_mixture_of_other_formulas": [{"formula": "Np2Au3Ga", "space_group": "C2/c", "share_of_atoms": 0.667, "formation_energy_eV_per_atom": -0.674, "structure_is_by_analogy": true}, {"formula": "NpGa2", "space_group": "P-3m1", "share_of_atoms": 0.333, "formation_energy_eV_per_atom": -0.552, "structure_is_from": "our own calculations"}], "energy_above_that_mixture_meV_per_atom": 25}, "structure": {"cell": {"a": 4.548, "c": 7.304}, "sites": [["Np", "2a", 0, 0, 0], ["Au", "2c", "1/3", "2/3", 0.25], ["Ga", "2d", "1/3", "2/3", 0.75]], "relaxed_in": "r²SCAN", "before_relaxation": {"source": "a calculated one from the Open Quantum Materials Database", "left_out_as_compressed": true, "compared_with": "the relaxed cell, which is over 3% larger"}}, "notes_on_the_results": {"notes": ["The crystal's relaxation moved far from the starting structure.", "The NpGa₂ in the mixture lies 68 meV per atom below a measured form, which is in space group P6/mmm (COD 1528223).", "In its magnetic order, a distortion shifts atoms by up to 0.02 Å, which is averaged out in the structure that is given."]}, "run_times": {"relaxation_and_ground_state": ["The learned potential PET-OMat, first guess at the structure, which DFT may not use (6 atoms): 11 s on 4 vCPUs (AMD EPYC).", "r²SCAN single point, 12 runs (spin-polarised): from 10 s (6 atoms, 100 k-points) to 74 s (6 atoms, 847 k-points) on 4 vCPUs, summing to 9.3 min.", "r²SCAN single point, 13 runs (12 atoms, spin-polarised): from 18 s to 22 min (both of those: 192 k-points, light settings) on 16 vCPUs, summing to 38 min.", "r²SCAN relaxation, 3 runs (6 atoms, spin-polarised): from 80 s (448 k-points, 6 steps) to 2.8 min (900 k-points, 5 steps) on 4 vCPUs (Intel Xeon), summing to 6.1 min.", "r²SCAN relaxation, 7 runs (12 atoms, spin-polarised): from 71 s (144 k-points, 3 steps) to 30 min (192 k-points, 17 steps) on 16 vCPUs (Intel Xeon), summing to 59 min.", "r²SCAN relaxation, with its SCF unconverged, 2 runs (12 atoms, spin-polarised): 63 s (180 k-points) and 5.2 min (192 k-points, 5 steps) on 16 vCPUs.", "r²SCAN single point with band energies (12 atoms, 320 k-points, bands at 170 k-points, spin-polarised): 75 s on 16 vCPUs (Intel Xeon).", "r²SCAN single point with density of states (12 atoms, 64 k-points, 512-point k-mesh for the density of states, spin-polarised): 36 s on 16 vCPUs (Intel Xeon).", "r²SCAN+SOC single point with density of states (12 atoms, 64 k-points, 512-point k-mesh for the density of states): 13 min on 16 vCPUs (Intel Xeon).", "Together these used 33 vCPU-hours."]}}